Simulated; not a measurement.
{"formula": "Ba2InGaSe5", "space_group": "Cmc2_1", "property": "band gap", "method": {"name": "HSE06, without phonons or spin–orbit coupling, but for the values that name the coupling", "program": "dft", "known_error": "In our tests on 150 semiconductors to which it gave 1 to 4 eV, HSE06 missed the measured gap by 0.3 eV on average, and was up to about 1 eV too narrow in ionic ones."}, "notes": ["In our tests on 16 gaps under 4 eV, HSE06 with the coupling was 0.2 eV narrower than measured on average, and it can be 1 eV narrower in an ionic crystal."], "values": {"band_gap_eV": 1.98, "gap_type": "direct", "valence_top_at": "Γ", "conduction_bottom_at": "Γ", "least_direct_gap_eV": 1.98, "band_gap_with_spin_orbit_eV": 1.88}, "structure": {"cell": {"a": 4.103, "b": 19.415, "c": 12.878}, "sites": [["Ba", "4a", 0, 0.1162, 0], ["Ba", "4a", 0, 0.1232, 0.3791], ["In", "4a", 0, 0.2212, 0.6605], ["Ga", "4a", 0, 0.4377, 0.2424], ["Se", "4a", 0, 0.0463, 0.6372], ["Se", "4a", 0, 0.286, 0.0206], ["Se", "4a", 0, 0.3163, 0.3013], ["Se", "4a", 0, 0.3539, 0.6884], ["Se", "4a", 0, 0.4965, 0.4033]], "relaxed_in": "r²SCAN+rVV10", "starting_structure": "a calculated one from the Alexandria database"}, "ground_state": {"method": "r²SCAN+rVV10", "program": "dft", "energy_above_hull_meV_per_atom": 30, "band_gap_eV": 1.45, "magnetic_order": "none"}, "notes_on_the_results": {"notes": ["The gap with spin–orbit coupling is HSE06's, less the 0.10 eV that the coupling takes from the gap in r²SCAN on this structure."]}, "run_times": {"this_property": ["HSE06 single point with band energies (18 atoms, 60 k-points, bands at 2 k-points): 32 s on 32 vCPUs (AMD EPYC).", "r²SCAN single point, 2 runs (18 atoms): 19 s (20 k-points) and 40 s (80 k-points) on 4 vCPUs (AMD EPYC).", "r²SCAN single point with band energies (18 atoms, 20 k-points, bands at 48 k-points): 26 s on 16 vCPUs (AMD EPYC).", "r²SCAN single point with band energies (18 atoms, 20 k-points, bands at 8 k-points): 25 s on 4 vCPUs (AMD EPYC).", "r²SCAN+SOC single point with band energies (18 atoms, 20 k-points, with a search for the band edges over many further k-points): 2.0 min on 16 vCPUs (AMD EPYC).", "Together these used 62 vCPU-minutes.", "Of these, the runs added for a study of the band edges with spin–orbit coupling (methods run: r²SCAN, r²SCAN+SOC) used 45 vCPU-minutes.", "A calculation may also rest on runs that weren't added for it."]}}